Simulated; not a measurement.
{"material": "amorphous Ge₂₅Sb₁₇Se₄₄Te₁₄", "nominal_atomic_percent": {"Ge": 25.0, "Sb": 17.0, "Se": 44.0, "Te": 14.0}, "how_its_cells_were_made": "A learned potential (a NEP) cooled 6 melts of about 100 atoms (starting temperature 1200 K) at 0.7 K/ps, under 0.3 GPa, and another, PET-MAD, annealed them. VASP, in r²SCAN+rVV10 without spin, then relaxed each glass's atoms and volume at 0 K. The melts were cooled under a load, which was chosen to bring six trial glasses near their measured densities. So fast a quench leaves more disorder than a real glass has, and the composition may really crystallise or unmix.", "cell": "Number 2 of 6. One cell's values scatter about the glass's.", "atoms_in_the_cell": {"Ge": 26, "Sb": 18, "Se": 45, "Te": 14}, "structure": {"method": "A learned potential's quench, last relaxed in r²SCAN+rVV10 by our DFT code.", "cubic_cell_side_angstrom": 14.591, "positions_angstrom": {"Ge": [[7.99, 10.85, 4.27], [9.6, 13.59, 8.61], [10.67, 6.77, 10.87], [11.07, 4.52, 5.17], [1.66, 2.78, 5.48], [4.61, 4.69, 6.44], [11.72, 10.62, 2.24], [9.45, 12.53, 5.4], [2.17, 12.53, 8.13], [0.82, 6.56, 11.41], [2.81, 13.31, 10.46], [5.39, 0.16, 13.78], [1.96, 6.67, 0.93], [7.79, 9.52, 1.15], [5.45, 6.9, 13.75], [7.28, 8.07, 10.26], [6.92, 2.3, 1.09], [0.59, 9.54, 9.92], [8.7, 13.15, 1.11], [8.66, 9.62, 8.5], [8.85, 5.73, 8.02], [3.43, 7.17, 9.11], [14.32, 4.2, 3.65], [2.77, 0.05, 7.0], [8.27, 5.98, 13.68], [5.23, 11.43, 6.35]], "Sb": [[11.94, 8.02, 7.25], [5.58, 0.09, 7.22], [10.93, 3.18, 1.67], [2.37, 12.04, 3.6], [3.57, 2.67, 10.21], [8.86, 9.94, 13.31], [7.54, 3.85, 4.29], [4.24, 10.12, 1.0], [3.27, 3.59, 1.83], [12.29, 5.94, 12.9], [14.32, 2.49, 14.45], [14.57, 7.86, 2.29], [12.82, 13.39, 10.95], [1.4, 0.09, 13.65], [11.33, 2.16, 9.58], [9.46, 0.18, 12.59], [0.72, 10.59, 13.78], [13.12, 11.89, 5.21]], "Se": [[9.35, 7.87, 6.66], [14.43, 11.94, 2.94], [11.1, 12.9, 3.71], [6.43, 9.57, 5.51], [10.55, 11.44, 7.19], [10.32, 12.61, 11.39], [3.01, 11.9, 12.32], [3.02, 10.67, 6.8], [6.42, 5.88, 5.48], [6.44, 4.45, 1.89], [8.34, 5.95, 11.12], [1.45, 0.32, 5.05], [8.92, 1.56, 2.19], [13.78, 9.86, 11.82], [12.0, 14.5, 8.4], [6.86, 11.57, 2.22], [5.36, 13.27, 4.87], [9.55, 3.63, 6.73], [11.26, 5.68, 8.86], [2.98, 12.56, 1.15], [9.53, 5.39, 3.55], [10.51, 11.6, 0.21], [0.87, 2.31, 2.29], [12.82, 5.97, 5.79], [14.59, 7.42, 9.1], [2.17, 4.67, 14.21], [3.09, 8.2, 14.0], [12.16, 1.2, 11.91], [6.83, 2.27, 13.34], [3.08, 5.56, 10.82], [6.05, 12.32, 8.36], [5.72, 7.44, 8.56], [9.97, 7.72, 14.22], [6.27, 8.86, 12.37], [7.38, 13.06, 13.49], [12.31, 2.7, 4.26], [5.43, 0.59, 1.68], [4.11, 2.87, 4.94], [12.71, 9.36, 4.88], [13.31, 9.1, 0.41], [1.07, 0.35, 11.05], [3.08, 9.48, 3.18], [6.12, 7.84, 1.46], [4.73, 0.19, 10.21], [3.07, 5.92, 2.94]], "Te": [[12.27, 0.82, 0.93], [10.22, 3.99, 13.39], [13.76, 12.99, 13.96], [14.37, 11.5, 8.36], [2.51, 6.17, 6.86], [9.5, 9.02, 3.08], [10.71, 9.31, 10.27], [5.7, 3.56, 8.56], [8.74, 0.25, 6.2], [13.95, 4.29, 11.29], [12.99, 5.6, 1.68], [8.61, 1.48, 10.14], [1.59, 2.13, 8.21], [3.11, 9.46, 10.4]]}}, "density": {"method": "The volume that VASP's r²SCAN+rVV10 gave after the learned potential's quench.", "known_error": "It was about 4% under the measured density in 32 chalcogenide glasses and films.", "g_per_cm3": 5.04}, "thermal_conductivity": {"method": "Calculated by the harmonic theory of Allen and Feldman, in r²SCAN+rVV10 without spin, by our plane-wave PAW DFT code. That relaxed the cell's atoms again at its volume, to 0.003 eV/Å, and found its force constants by perturbation theory, at 300 eV and Γ. They were interpolated to 4×4×4 wavevectors, with the long-ranged forces of the Born charges. A mode's diffusivity sums its couplings to the others by the heat flux, and we gave that sum's delta function a Gaussian's standard deviation of 0.35 meV, which is four spacings of the lower half of the modes. The modes have Bose–Einstein statistics, and the structure is frozen at every temperature. Anharmonicity, the long free paths of sound waves, any electrons' heat and a film's interfaces are left out.", "known_error": "It usually reads low, and it failed its check on changes. For about 35 chalcogenide glasses and films at room temperature, it gave a median of about 0.75 of the measured value, and 0.6 to 1.15 for eight in ten. Most bulk selenides read about 0.7, as did Ge₂Sb₂Te₅, the best-measured film, while one laboratory's films and two Te-rich glasses mostly read high. It followed the changes among bulk Ge–Ga–Se glasses, but among like tellurides it did worse than assuming none. Other temperatures are unchecked, and many such glasses soften or crystallise below 600 K.", "at_300_k_w_per_m_k": 0.168, "along_x_y_and_z_at_300_k_w_per_m_k": [0.163, 0.157, 0.185], "by_temperature_w_per_m_k": {"100 K": 0.153, "150 K": 0.162, "200 K": 0.166, "250 K": 0.167, "300 K": 0.168, "400 K": 0.17, "500 K": 0.17, "600 K": 0.17}}, "dielectric_response": {"method": "Perturbation theory in r²SCAN+rVV10 by our DFT code, on one shifted k-point, with the ions' part from the harmonic modes at Γ. One soft mode can dominate that part in a cell.", "known_error": "These weren't checked against measurements, and defect levels in a quenched cell's gap can inflate them. In 99 chalcogenide cells the electronic constant was a median 6% above that of a method in VASP, and the static one 9%. In this cell, the program warned that the k-points may be too few for this response.", "electronic_dielectric_constant": 11.4, "static_dielectric_constant": 32.4, "mean_born_charges_e": {"Ge": 2.24, "Sb": 3.33, "Se": -2.17, "Te": -1.45}}, "run_times": ["r²SCAN+rVV10 relaxation, perturbation theory with a field and Allen–Feldman sums in our DFT code (103 atoms): 1,457 s on 16 vCPUs (AMD EPYC)."]}